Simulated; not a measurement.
{"formula": "Mo2MnB2", "space_group": "P4/mbm", "property": "magnetic ground state among collinear orders", "method": {"name": "r²SCAN", "program": "dft", "known_error": "On metals of V to Ni other than oxides and halides in our tests, it told rightly whether a magnet has a net moment or is an antiferromagnet in 82 of 96, made strong magnets' net moments 14% too large on average, and gave moments to 13 of 22 that have no magnetic order."}, "notes": ["The moments are spins alone, and a site's is that within a sphere whose radius is about 0.4 of its atom's shortest bond.", "r²SCAN can give a metal moments that are too large, or that the real one lacks, and can choose the wrong order."], "caution": "Some of these results are doubtful; see the notes after them.", "values": {"magnetic_order": "antiferromagnetic", "kind_of_order_is_decided_in_this_method": true, "net_moment_μB_per_formula_unit": 0.0, "site_moments_μB": {"Mo": [0.1, -0.1, 0.0], "Mn": [2.75, -2.75], "B": [0.03, -0.03, 0.0]}, "list_of_orders": [{"order": "the ground state's order (spins opposed in none of the Mn–Mn pairs at 3.15 Å, half at 4.12 Å and all at 5.82 Å)", "energy_meV_per_magnetic_atom": -19.0}, {"order": "spins opposed in half of the Mn–Mn pairs at 3.15 Å, none at 4.12 Å and none at 5.82 Å", "energy_meV_per_magnetic_atom": -14.8}, {"order": "spins opposed in none of the Mn–Mn pairs at 3.15 Å, half at 4.12 Å and half at 5.82 Å", "energy_meV_per_magnetic_atom": -5.9}, {"order": "parallel spins", "energy_meV_per_magnetic_atom": 0}, {"order": "spins opposed in all of the Mn–Mn pairs at 3.15 Å, all at 4.12 Å and none at 5.82 Å", "energy_meV_per_magnetic_atom": 14.8}]}, "structure": {"cell": {"a": 5.81, "c": 3.158}, "sites": [["Mo", "4g", 0.1775, 0.6775, 0], ["Mn", "2b", 0, 0, 0.5], ["B", "4h", 0.3878, 0.8878, 0.5]], "relaxed_in": "r²SCAN", "starting_structure": "a calculated one from the Materials Project"}, "ground_state": {"method": "r²SCAN", "program": "dft", "energy_above_hull_meV_per_atom": 0}, "notes_on_the_results": {"notes": ["By their coarse meshes of k-points, the list's energies can be several meV off.", "Learned potentials relaxed some other structures of this formula and put them higher, and DFT didn't calculate them, so one may still be lower.", "Spins are parallel out to 3.16 Å, and opposed in half of the Mn–Mn pairs at 4.11 Å and in half at 5.18 Å. The spins form alternating (110) layers, 4.1 Å apart.", "This is the lowest state found from 11 collinear starts. The list's distances and energies, per Mn, are from rougher runs with fewer k-points, on the structure relaxed from parallel spins. With the two compared states relaxed and with the full k-points, this state lies 19.5 meV per Mn below parallel spins. The list leaves out further states, from +12.7 up.", "In its magnetic order, a distortion strains the crystal by up to 0.2%, which is averaged out in the structure that is given."]}}